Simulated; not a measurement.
{"series": "A molecule parts over two of the surface's atoms (the etchant: HX; the proton's relay: none; the surface: bare bixbyite Y₂O₃(111); the earlier steps: 1 × HX on one Y; the atoms to which its halves are drawn: Y and O)", "what_changes": "the halogen X", "about": "These values are gathered from the members' own records, and the series may have further members that aren't given here. A pair of members is compared in the methods that have both. The methods disagree on it if two put it in opposite orders, each by more than any stated margin, and it's otherwise too close to tell if one is within that margin. Signs are counted likewise. A percentage is null where the mean size is within the margin. Agreement between methods doesn't show that they're right.", "quantities": [{"quantity": "the adsorption energy, in eV", "methods_and_checks": ["Plane-wave PAW DFT on slabs in VASP 6.6.1, with no zero-point terms. A learned potential proposed the structures, r²SCAN+rVV10 converged them, and any other method is a single point on those. This sort of step hasn't been checked against measurements. Where 17 saddles from the same search were set against experiments, mostly for small molecules on silicon and metals, r²SCAN+rVV10's energy from the gas was off by 0.38 eV on average (70% of their mean size), and too low in 16. These checks, and any counts of repeated searches, are from calculations in our DFT code, another code. The quickest 26 of 28 steps that were searched afresh in both codes had the same sort of outcome, though in one a search found only a part of the path. Their r²SCAN+rVV10 barriers and other energies differed by a mean 0.018 eV (under 2%), and by at most 0.05 eV but for two reaction energies (0.13 and 0.28 eV), whose searches probably found different products. The other 2 weren't compared. RPBE has no dispersion term, so can put a state that dispersion binds, as it does a large adsorbed molecule, far too high. The methods' agreement is therefore also counted without it."], "members": [{"member": "F", "r²SCAN+rVV10": -1.2, "HSE06-D3(BJ)": -1.19, "rev-vdW-DF2": -1.1, "RPBE": -0.76}, {"member": "Cl", "r²SCAN+rVV10": -0.69, "HSE06-D3(BJ)": -0.7, "rev-vdW-DF2": -0.62, "RPBE": -0.18}], "agreement": {"margin": 0.03, "all methods but RPBE": {"on_each_member's_sign": {"agree": 2, "disagree": 0}, "on_each_pair's_order": {"agree": 1, "disagree": 0}}, "all methods": {"on_each_member's_sign": {"agree": 2, "disagree": 0}, "on_each_pair's_order": {"agree": 1, "disagree": 0}}, "HSE06-D3(BJ) against r²SCAN+rVV10": {"on_each_member's_sign": {"agree": 2, "disagree": 0}, "on_each_pair's_order": {"agree": 1, "disagree": 0}, "mean_difference": 0.0, "mean_absolute_difference_as_percent_of_the_mean_size": 1.1, "mean_absolute_difference_in_changes_between_members_as_percent_of_their_mean_size": 3.9}, "rev-vdW-DF2 against r²SCAN+rVV10": {"on_each_member's_sign": {"agree": 2, "disagree": 0}, "on_each_pair's_order": {"agree": 1, "disagree": 0}, "mean_difference": 0.085, "mean_absolute_difference_as_percent_of_the_mean_size": 9.0, "mean_absolute_difference_in_changes_between_members_as_percent_of_their_mean_size": 5.9}, "RPBE against r²SCAN+rVV10": {"on_each_member's_sign": {"agree": 2, "disagree": 0}, "on_each_pair's_order": {"agree": 1, "disagree": 0}, "mean_difference": 0.475, "mean_absolute_difference_as_percent_of_the_mean_size": 50.3, "mean_absolute_difference_in_changes_between_members_as_percent_of_their_mean_size": 13.7}}}, {"quantity": "the reaction energy, in eV", "methods_and_checks": ["Plane-wave PAW DFT on slabs in VASP 6.6.1, with no zero-point terms. A learned potential proposed the structures, r²SCAN+rVV10 converged them, and any other method is a single point on those. This sort of step hasn't been checked against measurements. Where 17 saddles from the same search were set against experiments, mostly for small molecules on silicon and metals, r²SCAN+rVV10's energy from the gas was off by 0.38 eV on average (70% of their mean size), and too low in 16. These checks, and any counts of repeated searches, are from calculations in our DFT code, another code. The quickest 26 of 28 steps that were searched afresh in both codes had the same sort of outcome, though in one a search found only a part of the path. Their r²SCAN+rVV10 barriers and other energies differed by a mean 0.018 eV (under 2%), and by at most 0.05 eV but for two reaction energies (0.13 and 0.28 eV), whose searches probably found different products. The other 2 weren't compared. RPBE has no dispersion term, so can put a state that dispersion binds, as it does a large adsorbed molecule, far too high. The methods' agreement is therefore also counted without it."], "members": [{"member": "F", "note": "Its path ends as *YF–F + H (on 1 O).", "r²SCAN+rVV10": -1.79, "HSE06-D3(BJ)": -1.74, "rev-vdW-DF2": -1.61, "RPBE": -1.25}, {"member": "Cl", "note": "Its path ends as *YCl–Cl + H (on 1 O).", "r²SCAN+rVV10": -1.65, "HSE06-D3(BJ)": -1.75, "rev-vdW-DF2": -1.45, "RPBE": -0.99}, {"member": "Br", "note": "Its path ends as *YBr–Br + H (on 1 O).", "r²SCAN+rVV10": -1.7, "HSE06-D3(BJ)": -1.85, "rev-vdW-DF2": -1.49, "RPBE": -1.01}], "agreement": {"margin": 0.03, "all methods but RPBE": {"on_each_member's_sign": {"agree": 3, "disagree": 0}, "on_each_pair's_order": {"agree": 1, "disagree": 1, "too_close_to_tell": 1}}, "all methods": {"on_each_member's_sign": {"agree": 3, "disagree": 0}, "on_each_pair's_order": {"agree": 0, "disagree": 1, "too_close_to_tell": 2}}, "HSE06-D3(BJ) against r²SCAN+rVV10": {"on_each_member's_sign": {"agree": 3, "disagree": 0}, "on_each_pair's_order": {"agree": 1, "disagree": 1, "too_close_to_tell": 1}, "mean_difference": -0.0667, "mean_absolute_difference_as_percent_of_the_mean_size": 5.8, "mean_absolute_difference_in_changes_between_members_as_percent_of_their_mean_size": 142.9}, "rev-vdW-DF2 against r²SCAN+rVV10": {"on_each_member's_sign": {"agree": 3, "disagree": 0}, "on_each_pair's_order": {"agree": 3, "disagree": 0}, "mean_difference": 0.197, "mean_absolute_difference_as_percent_of_the_mean_size": 11.5, "mean_absolute_difference_in_changes_between_members_as_percent_of_their_mean_size": 21.4}, "RPBE against r²SCAN+rVV10": {"on_each_member's_sign": {"agree": 3, "disagree": 0}, "on_each_pair's_order": {"agree": 2, "disagree": 0, "too_close_to_tell": 1}, "mean_difference": 0.63, "mean_absolute_difference_as_percent_of_the_mean_size": 36.8, "mean_absolute_difference_in_changes_between_members_as_percent_of_their_mean_size": 107.1}}}]}